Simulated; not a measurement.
{"fragment": "Rh(CH3CH(CH2)CH3)", "formula": "RhC4H9", "abbreviations": {"CH3CH(CH2)CH3": "isobutyl, C4H9"}, "face": "RhAl(110)", "about": "Part of a network of reactions for the thermal atomic layer deposition of RhAl on itself. The slab was cut from the crystal at rev-vdW-DF2's lattice (a = 2.990 Å), and is 6.4 Å thick, with its lowest 50% of atoms held and Al and Rh outermost. In rev-vdW-DF2 it had the lowest surface energy of 8 endings of 5 low-index faces that aren't polar, each in its smallest cell, at chemical potentials midway between those of the film's equilibria with its two neighbouring solids. In rev-vdW-DF2's tests of this slab with Cl, CO and an adatom, a finer k-mesh than the energies' moved an energy of adsorption by up to 0.04 eV (2.3%), a wider cell (where the site was the same) by 0.009 eV (0.5%), and more held layers by 0.06 eV (3.7%), where the percentages are of those energies' mean size.", "method": "Plane-wave PAW DFT. rev-vdW-DF2 made the structures and vibrations, from starts that learned potentials proposed, and r²SCAN+rVV10, optB88-vdW and RPBE are single points on those structures. optB88-vdW is close kin to rev-vdW-DF2, so their agreement shows little, and RPBE has no dispersion, so it binds large fragments too weakly. A star marks what is adsorbed. Each fragment is alone in its cell on a clean face, where a film that grows is crowded and rough. Energies are electronic, with no zero-point energy unless they say so. The slab is Al32Rh32, with its lowest 32 atoms held, in a cell of 1.01 nm² by 25 Å, with a dipole correction. Its k-mesh is 2×2 shifted for structures and 3×3 for energies, which are extrapolated from a Gaussian smearing of 0.2 eV. Each energy had a search for lower electronic states. rev-vdW-DF2's also tested for a magnet, and the other methods have spin only where it found one. Free molecules and solids were relaxed in rev-vdW-DF2 too, in cells and meshes of their own, and each method has one cutoff for them and the slab. Atoms count as bonded within 1.22 times the sum of their covalent radii plus 0.1 Å, and hollows of different stacking aren't told apart. Wavenumbers are with the slab held still, so by the reduced mass the stretch of a bond to one of its atoms is too low, by up to about half where that atom is much the lighter.", "search": "The learned potential PET-MAD relaxed 112 starts, which were made by docking it at random sites. It then tried 96 changes to the lowest. Another learned potential relaxed 144 more starts. DFT relaxed 5 of the proposed structures.", "known_errors": ["Against 9 binding energies of H, O and small molecules on Ru, Rh and Ir, derived from measurements, the mean absolute error was 0.33 eV (29% of the mean size) in rev-vdW-DF2, 0.49 (43%) in r²SCAN+rVV10, 0.33 (29%) in optB88-vdW and 0.29 (25%) in RPBE. In rev-vdW-DF2, all of them were too strong. RPBE's error is mostly that of NH₃ and two alkanes, which it binds too weakly or not at all. In rev-vdW-DF2, 7 differences between them of over 0.2 eV (0.61 on average) were 25% off, and 100% had the right sign. So rev-vdW-DF2 missed our pass mark (0.2 eV and 25%, with differences under 50% off and 85% right in sign). Trends between faces are barely tested. No measured case had a halogen, a precursor or a large ligand, or was on Mo or a compound.", "In all 26 whole reactions that were checked against tabulated enthalpies (of metal halides, carbonyls and RuO₄), all four methods put the way from the gaseous precursor to the film too far uphill, by a mean 1.6 to 1.9 eV a molecule (47% to 57% of the mean size). Their spread doesn't show this error, and how it's shared among the steps is unknown.", "A random 75 early fragments were searched again, about three times as hard and from another seed. In rev-vdW-DF2 that found a state over 0.1 eV lower (3% of a mean formation energy) in 6 of them, by at most 0.8 eV. The larger ones among them had had about 50 to 65 starts on PET-MAD, where later ones have 112."], "first_starts_that_became_something_else_on_PET-MAD": {"RhH(CH3CH(CH2)CH2)*": 2, "Rh* + CH3CH(CH2)CH3*": 1}, "formation_energy_eV": {"reaction": "Rh(solid) + 4 CH4(g) → Rh(CH3CH(CH2)CH3)* + 3.5 H2(g)", "rev-vdW-DF2": 2.88, "r²SCAN+rVV10": 3.09, "optB88-vdW": 2.79, "RPBE": 3.83, "range": "1.04 eV, 33% of their mean size (0.30 eV without RPBE)", "signs": "agree"}, "in_rev-vdW-DF2": {"bonded": "Rh to 2 Al and 2 Rh", "bonds_to_the_slab_Å": {"Rh1–Al(s)": [2.37, 2.37], "Rh1–Rh(s)": [2.62, 2.88]}, "own_bonds_Å": {"Rh1–C2": 2.05, "Rh1–C5": 2.35, "C2–C5": 1.49, "Rh1–H6": 1.8, "C5–H6": 1.23, "C5–C7": 1.53, "C5–C11": 1.53}, "bader_charge_e": -0.75, "bader_charges_e": {"Rh1": -0.76, "C2": -0.14, "C5": -0.0, "C7": 0.04, "C11": 0.04}, "work_function_eV": {"clean": 5.05, "with_it": 4.29}, "d_band_centre_of_the_bonded_atoms_when_clean_eV": -1.61, "largest_move_of_a_slab_atom_Å": 0.2, "wavenumbers_cm-1": "26 30 48 80 114 132 182 192 220 245 359 379 428 522 626 791 852 899 938 949 974 1056 1076 1206 1208 1349 1365 1411 1426 1434 1439 1448 1518 1743 2933 2938 2988 3000 3003 3017 3017 3067", "poses_and_their_eV_above_it_on_the_structures_mesh": [["Rh to 2 Al and 2 Rh", 0.0], ["Rh to 2 Al and 2 Rh", 0.09], ["Rh to 2 Al and 1 Rh", 0.11]], "structure_Å": "Rh1 0.00 0.00 1.62; C2 0.11 -0.08 3.67; H3 1.04 0.39 4.01; H4 -0.02 -1.12 4.01; C5 -1.10 0.77 3.55; H6 -1.34 0.94 2.36; C7 -0.92 2.21 4.03; H8 -0.87 2.23 5.13; H9 -1.77 2.84 3.71; H10 0.00 2.65 3.63; C11 -2.40 0.12 4.03; H12 -2.41 0.06 5.13; H13 -3.27 0.71 3.71; H14 -2.51 -0.90 3.62; Al(s) 0.84 1.47 -0.04; Al(s) -1.10 -1.28 -0.04; Rh(s) -1.85 1.31 -0.16; Rh(s) 1.59 -1.12 -0.14"}, "run_times": ["a search for a fragment's poses with the learned potential PET-MAD (78 atoms): 540 s on 16 vCPUs (Intel Xeon).", "relaxations with a learned potential, and not DFT (78 atoms): 31 s on one shared H100.", "rev-vdW-DF2 relaxation of a slab, 6 runs (64 to 78 atoms): 21 to 563 s each on 16 vCPUs (AMD EPYC, Intel Xeon).", "rev-vdW-DF2 single point on a slab, with a search for lower electronic states, 3 runs (64 to 78 atoms): 12 to 914 s each on 16 vCPUs (AMD EPYC, Intel Xeon).", "r²SCAN+rVV10 single point on a slab, with a search for lower electronic states, 2 runs (64 to 78 atoms): 72 to 151 s each on 16 vCPUs (AMD EPYC).", "optB88-vdW single point on a slab, with a search for lower electronic states, 2 runs (64 to 78 atoms): 21 to 56 s each on 16 vCPUs (AMD EPYC).", "RPBE single point on a slab, with a search for lower electronic states, 2 runs (64 to 78 atoms): 18 to 74 s each on 16 vCPUs (AMD EPYC).", "rev-vdW-DF2 force constants of an adsorbate by finite differences in the DFT code, 3 runs (78 atoms): 214 to 1,393 s each on 16 vCPUs (AMD EPYC, Intel Xeon)."]}